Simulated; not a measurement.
{"material": "amorphous SiO₂ on GaN", "family": "amorphous insulators on GaN and silicon carbide", "design": {"channel": "GaN", "host": "Si", "guest": null, "share": 0.1, "nitrogen": 0}, "what": "one cell of amorphous SiO₂", "formula": "O78Si39", "method": "Quenched from the melt with the learned potential PET-MAD, which also gave the vibrations, and relaxed with its cell in r²SCAN (our DFT code). The gap with vibrations is from one snapshot, so its difference from the gap at rest is noisy. A gap is at Γ. It passes over one filled level for every 20 anions, and up to as many empty ones that are spread over fewer than ten atoms. The optical permittivity is from r²SCAN in VASP.", "check_against_measurements": {"summary": "Barriers for holes were compared with 18 photoemission values from three groups, mostly of simple oxides on GaN. A change of insulator within one group's values was 0.63 eV off, against 1.03 eV for predicting no change, but among the metal oxides alone it was hardly better than predicting no change. Barriers for electrons failed the same check (1.6 eV off, no better than no change), and oxynitrides, the interface's own dipole and the other properties are unchecked.", "properties": {"barrier for holes": {"bar": "missed, with an error in a change of 0.63 eV, where 0.5 was allowed and predicting no change gives 1.03", "least_change_taken_as_resolved": "0.65 eV"}}, "failed": {"barrier for electrons": "an error in a change of 1.63 eV, against a bar of 0.50 and 1.60 for predicting no change"}}, "caveats": ["The hybrid's gaps of these glasses can miss those of real films by about 2 eV either way. Silica's is 9.9 eV against a measured 8.9 (Afanas'ev and Stesmans, 2000), and MgO's barriers on GaN are 2.3 eV for holes and 0.1 for electrons, against a measured 1.2 and 2.8 (Supardan and colleagues, 2019)."], "caution": "Some of these results are doubtful; see the notes after them.", "quench_ps": 13.8, "partly_crystallised": false, "density_g_cm3": 2.296, "optical_permittivity_zz": 2.184, "gap_ev": {"r2scan": 5.996, "hse06": 7.119, "dielectric_dependent_pbe0": 10.077, "dielectric_dependent_pbe0_with_vibrations": 9.96}, "cations": {"Si": {"anions_around": 4.026, "median_bond_angstrom": 1.62}}, "largest_force_left_ev_angstrom": 0.043, "structure_from_learned_potential": {"lattice_angstrom": [[11.9, 0.0, 0.0], [0.0, 11.9, 0.0], [0.0, 0.0, 11.9]], "sites_fractional": [["O", 0.1138, 0.9223, 0.2539], ["O", 0.9329, 0.3763, 0.0607], ["O", 0.704, 0.5263, 0.5845], ["O", 0.4703, 0.2097, 0.4316], ["Si", 0.3042, 0.887, 0.9607], ["Si", 0.6897, 0.8889, 0.7339], ["Si", 0.5721, 0.5106, 0.5698], ["Si", 0.7172, 0.3545, 0.3329], ["O", 0.0819, 0.2919, 0.4184], ["O", 0.9791, 0.826, 0.6218], ["O", 0.1184, 0.8404, 0.4517], ["Si", 0.3127, 0.1793, 0.1466], ["O", 0.3961, 0.877, 0.7025], ["O", 0.5665, 0.7914, 0.9408], ["Si", 0.7539, 0.3294, 0.8018], ["Si", 0.5544, 0.9261, 0.935], ["Si", 0.4097, 0.5531, 0.7676], ["O", 0.8672, 0.6741, 0.3603], ["O", 0.9872, 0.4878, 0.3643], ["Si", 0.8403, 0.1674, 0.2069], ["O", 0.8042, 0.8252, 0.7657], ["Si", 0.0029, 0.1799, 0.4205], ["O", 0.3406, 0.9017, 0.2507], ["Si", 0.9655, 0.5072, 0.0704], ["O", 0.4212, 0.9545, 0.931], ["O", 0.0961, 0.5224, 0.1074], ["Si", 0.8284, 0.2936, 0.563], ["O", 0.5822, 0.3538, 0.312], ["O", 0.4945, 0.7664, 0.3444], ["O", 0.4261, 0.4299, 0.8232], ["O", 0.251, 0.2402, 0.0431], ["O", 0.6339, 0.964, 0.8314], ["O", 0.4847, 0.7758, 0.1242], ["Si", 0.818, 0.5127, 0.6551], ["O", 0.2884, 0.5449, 0.7014], ["O", 0.6901, 0.0145, 0.4056], ["O", 0.9942, 0.7334, 0.8187], ["O", 0.4794, 0.3665, 0.0258], ["O", 0.0498, 0.2211, 0.9442], ["Si", 0.4335, 0.3096, 0.5205], ["Si", 0.8247, 0.8006, 0.3727], ["Si", 0.4978, 0.3376, 0.8901], ["O", 0.3103, 0.5147, 0.0455], ["Si", 0.6941, 0.9659, 0.2792], ["O", 0.4334, 0.6463, 0.8591], ["O", 0.1378, 0.4799, 0.5369], ["O", 0.5549, 0.9538, 0.2351], ["O", 0.4194, 0.7335, 0.5467], ["Si", 0.1003, 0.4287, 0.4143], ["O", 0.5372, 0.9148, 0.5224], ["Si", 0.1858, 0.5199, 0.0049], ["Si", 0.4978, 0.2473, 0.3021], ["O", 0.9199, 0.1984, 0.5283], ["O", 0.9246, 0.8932, 0.3677], ["O", 0.8884, 0.1674, 0.0809], ["O", 0.4107, 0.4737, 0.225], ["O", 0.5699, 0.1593, 0.2244], ["O", 0.156, 0.6909, 0.6085], ["Si", 0.0549, 0.9324, 0.3762], ["Si", 0.3308, 0.4803, 0.3367], ["O", 0.2297, 0.0975, 0.2161], ["Si", 0.0417, 0.6126, 0.8555], ["O", 0.5426, 0.3775, 0.5652], ["Si", 0.486, 0.8283, 0.6166], ["O", 0.7175, 0.977, 0.6315], ["O", 0.2304, 0.9065, 0.8484], ["O", 0.4084, 0.0928, 0.0995], ["O", 0.2289, 0.9396, 0.062], ["Si", 0.8814, 0.5502, 0.3057], ["O", 0.7452, 0.3011, 0.4549], ["O", 0.7691, 0.2797, 0.2319], ["O", 0.7407, 0.8396, 0.2697], ["Si", 0.4652, 0.706, 0.9886], ["Si", 0.909, 0.7561, 0.7154], ["O", 0.7916, 0.4593, 0.7782], ["O", 0.7646, 0.0527, 0.2063], ["Si", 0.2816, 0.9444, 0.7286], ["O", 0.5058, 0.5656, 0.6722], ["O", 0.3657, 0.2639, 0.6294], ["O", 0.1588, 0.4085, 0.9324], ["O", 0.8722, 0.6358, 0.6625], ["O", 0.9361, 0.1652, 0.3023], ["Si", 0.4599, 0.8369, 0.2357], ["Si", 0.9279, 0.2603, 0.9904], ["Si", 0.1108, 0.8156, 0.5845], ["Si", 0.5322, 0.0616, 0.1385], ["Si", 0.1741, 0.2749, 0.9337], ["Si", 0.4334, 0.4827, 0.0893], ["O", 0.8941, 0.5642, 0.1704], ["O", 0.5992, 0.7961, 0.6871], ["O", 0.5421, 0.5762, 0.4537], ["O", 0.1986, 0.4525, 0.3215], ["Si", 0.3424, 0.2024, 0.7509], ["O", 0.1591, 0.6251, 0.9231], ["O", 0.8395, 0.2692, 0.8882], ["Si", 0.2291, 0.9616, 0.1953], ["O", 0.3783, 0.2601, 0.2351], ["O", 0.3355, 0.761, 0.9919], ["O", 0.5095, 0.5865, 0.0492], ["O", 0.1848, 0.9143, 0.6398], ["O", 0.2289, 0.2434, 0.8144], ["Si", 0.4484, 0.6715, 0.43], ["O", 0.7467, 0.8185, 0.4839], ["O", 0.3191, 0.0736, 0.7202], ["O", 0.6015, 0.0117, 0.0352], ["O", 0.7617, 0.2649, 0.6797], ["Si", 0.1647, 0.5601, 0.646], ["O", 0.951, 0.5598, 0.9447], ["O", 0.7668, 0.4801, 0.3272], ["Si", 0.6724, 0.9319, 0.5125], ["O", 0.0656, 0.0584, 0.4311], ["O", 0.367, 0.3974, 0.4398], ["O", 0.0688, 0.5382, 0.7427], ["O", 0.3387, 0.6101, 0.3796], ["O", 0.8885, 0.4163, 0.5854], ["O", 0.6302, 0.3314, 0.8585], ["O", 0.4439, 0.2197, 0.8428]]}, "structure_after_r2scan": {"lattice_angstrom": [[11.963, -0.108, 0.082], [-0.108, 12.005, -0.166], [0.082, -0.166, 11.802]], "sites_fractional": [["O", 0.1135, 0.9228, 0.2568], ["O", 0.9333, 0.3705, 0.0651], ["O", 0.7034, 0.5311, 0.5826], ["O", 0.4677, 0.2151, 0.4283], ["Si", 0.3077, 0.8924, 0.9604], ["Si", 0.6953, 0.8846, 0.7359], ["Si", 0.5723, 0.5168, 0.5643], ["Si", 0.7177, 0.3519, 0.3325], ["O", 0.076, 0.2931, 0.4127], ["O", 0.9845, 0.8225, 0.6327], ["O", 0.1128, 0.8422, 0.4541], ["Si", 0.3143, 0.177, 0.1467], ["O", 0.3992, 0.876, 0.7106], ["O", 0.5655, 0.792, 0.9438], ["Si", 0.7533, 0.3312, 0.8014], ["Si", 0.5575, 0.9252, 0.9372], ["Si", 0.41, 0.5522, 0.7634], ["O", 0.8663, 0.6741, 0.359], ["O", 0.9901, 0.4916, 0.3635], ["Si", 0.8393, 0.1637, 0.2027], ["O", 0.8052, 0.8189, 0.7694], ["Si", 0.9992, 0.1792, 0.4156], ["O", 0.3385, 0.9115, 0.2663], ["Si", 0.9651, 0.501, 0.0717], ["O", 0.4268, 0.9568, 0.9317], ["O", 0.0945, 0.5186, 0.1084], ["Si", 0.823, 0.2919, 0.5595], ["O", 0.5844, 0.3569, 0.3085], ["O", 0.4904, 0.7669, 0.3417], ["O", 0.4302, 0.4285, 0.8102], ["O", 0.2519, 0.2306, 0.0417], ["O", 0.6406, 0.961, 0.8351], ["O", 0.4641, 0.7891, 0.1219], ["Si", 0.8153, 0.5123, 0.6523], ["O", 0.2882, 0.546, 0.6996], ["O", 0.6941, 0.0106, 0.409], ["O", 0.9913, 0.7259, 0.8276], ["O", 0.4743, 0.3787, 0.0196], ["O", 0.0493, 0.2214, 0.943], ["Si", 0.4311, 0.3147, 0.5187], ["Si", 0.8223, 0.7987, 0.3695], ["Si", 0.4971, 0.3428, 0.8848], ["O", 0.3085, 0.5266, 0.053], ["Si", 0.6946, 0.9628, 0.28], ["O", 0.4363, 0.6393, 0.8617], ["O", 0.1386, 0.4781, 0.5343], ["O", 0.5547, 0.954, 0.2396], ["O", 0.4211, 0.7363, 0.5478], ["Si", 0.0989, 0.4281, 0.4105], ["O", 0.5404, 0.9171, 0.5297], ["Si", 0.1867, 0.5182, 0.0069], ["Si", 0.4983, 0.2515, 0.2994], ["O", 0.9136, 0.1987, 0.5226], ["O", 0.9221, 0.8917, 0.369], ["O", 0.8822, 0.1634, 0.073], ["O", 0.4122, 0.4755, 0.2262], ["O", 0.571, 0.1599, 0.227], ["O", 0.1568, 0.6887, 0.605], ["Si", 0.0516, 0.9324, 0.3794], ["Si", 0.3298, 0.4802, 0.3376], ["O", 0.2308, 0.1004, 0.2214], ["Si", 0.0411, 0.6069, 0.8579], ["O", 0.5406, 0.3848, 0.5601], ["Si", 0.4885, 0.8294, 0.6211], ["O", 0.7267, 0.971, 0.6346], ["O", 0.2334, 0.9242, 0.8527], ["O", 0.4103, 0.089, 0.1045], ["O", 0.2369, 0.9378, 0.0697], ["Si", 0.8829, 0.5489, 0.3076], ["O", 0.7382, 0.2963, 0.4536], ["O", 0.7711, 0.2757, 0.2313], ["O", 0.7407, 0.838, 0.2666], ["Si", 0.4599, 0.7099, 0.9876], ["Si", 0.9115, 0.7509, 0.722], ["O", 0.7885, 0.4602, 0.7757], ["O", 0.762, 0.0504, 0.2061], ["Si", 0.287, 0.9474, 0.7291], ["O", 0.5038, 0.5728, 0.6666], ["O", 0.3641, 0.2678, 0.6278], ["O", 0.1715, 0.4026, 0.9354], ["O", 0.8759, 0.6323, 0.6624], ["O", 0.9375, 0.1604, 0.2945], ["Si", 0.4528, 0.8434, 0.2411], ["Si", 0.9262, 0.2579, 0.9875], ["Si", 0.113, 0.8128, 0.5863], ["Si", 0.5329, 0.0597, 0.1432], ["Si", 0.1762, 0.2692, 0.9346], ["Si", 0.4314, 0.492, 0.0901], ["O", 0.8926, 0.56, 0.1712], ["O", 0.6007, 0.7953, 0.688], ["O", 0.5442, 0.5817, 0.4489], ["O", 0.1994, 0.449, 0.3181], ["Si", 0.3434, 0.2023, 0.7467], ["O", 0.1577, 0.6192, 0.9251], ["O", 0.8409, 0.2743, 0.8847], ["Si", 0.2305, 0.9647, 0.2034], ["O", 0.3818, 0.2636, 0.2303], ["O", 0.3322, 0.7642, 0.9751], ["O", 0.5059, 0.5986, 0.056], ["O", 0.1925, 0.9083, 0.6412], ["O", 0.2283, 0.234, 0.8128], ["Si", 0.4486, 0.6728, 0.4293], ["O", 0.7419, 0.8143, 0.481], ["O", 0.328, 0.0736, 0.7093], ["O", 0.6042, 0.0097, 0.0399], ["O", 0.7581, 0.2642, 0.6781], ["Si", 0.166, 0.5603, 0.6437], ["O", 0.9517, 0.5483, 0.9447], ["O", 0.7714, 0.4755, 0.333], ["Si", 0.6754, 0.9294, 0.5152], ["O", 0.0605, 0.0602, 0.4316], ["O", 0.3642, 0.3997, 0.4402], ["O", 0.0698, 0.5367, 0.7408], ["O", 0.3375, 0.609, 0.3844], ["O", 0.8826, 0.4153, 0.5799], ["O", 0.6304, 0.333, 0.8603], ["O", 0.4427, 0.2236, 0.8396]]}, "notes_on_the_results": {"known_limit": "Against 12 measured cases on GaN and SiC, ten of this method's conduction edges were within about 0.8 eV, as often high as low. MgO's was about 3 eV too low, and that of an oxide of Al and Ti 1.5 eV too high. So a change in the barrier for electrons between insulators was no better than predicting none. "}, "run_times": ["r²SCAN and HSE06 on the channel's crystal in our DFT code (4 atoms): 11 s on 16 vCPUs (Intel Xeon).", "melt, quench and vibrations of the glass with PET-MAD, 6 runs (117 atoms): 2,438 to 2,602 s each on 4 vCPUs (AMD EPYC).", "r²SCAN relaxation of the glass in our DFT code, 6 runs (117 atoms): 114 to 294 s each on 16 vCPUs (AMD EPYC, Intel Xeon).", "levels of the glass in our DFT code, once with HSE06 and twice with dielectric-dependent PBE0, 6 runs (117 atoms): 205 to 374 s each on 16 vCPUs (AMD EPYC, Intel Xeon).", "melt and quench of the insulator on the channel with PET-MAD, 10 runs (297 atoms): 925 to 2,233 s each on 16 vCPUs (AMD EPYC, Intel Xeon).", "r²SCAN relaxation of the stack in our DFT code, 10 runs (387 atoms): 253 to 471 s each on 16 vCPUs (AMD EPYC)."]}